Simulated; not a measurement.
{"formula": "Ca6SnO8", "space_group": "Fm-3m", "property": "Seebeck coefficient against doping and temperature", "of": {"carriers": "holes"}, "method": {"name": "Boltzmann equation at a constant relaxation time, on r²SCAN's bands with spin–orbit coupling", "program": "The DFT code and BoltzTraP2 26.3.1"}, "notes": ["BoltzTraP2 interpolated the bands from 57 k-points that symmetry leaves distinct, and misses further points near the edges by about 2 meV.", "Each mass is that of one parabolic band with as many holes and the same conductivity or Seebeck coefficient.", "While one sign of carrier conducts, the coefficient depends on how the relaxation time changes with energy, and not on its length. The second set of values has scattering in proportion to the density of states, which in doped crystals missed measurements by more, nearly always falling short, and sometimes had the wrong sign.", "Doping only moves the Fermi level in the static crystal's bands, which is crude at 10²¹ per cm³. Phonon drag and polarons are left out, and whether the crystal can be so doped or so heated isn't calculated.", "The remaining notes are on the crystal's structure and ground state.", "The gap in r²SCAN is typically 20 to 30% too narrow, by our tests."], "caution": "Some of these results are doubtful; see the notes after them.", "structure": {"cell": {"a": 9.521}, "sites": [["Ca", "24d", 0, 0.25, 0.25], ["Sn", "4a", 0, 0, 0], ["O", "8c", 0.25, 0.25, 0.25], ["O", "24e", 0.2208, 0, 0]], "relaxed_in": "r²SCAN", "starting_structure": "a calculated one, made by putting other elements into a structure from the Materials Project or the Crystallography Open Database and relaxing it with the learned potential PET-OMat"}, "values": {"net_doping_per_cm3": [1e+18, 1e+19, 1e+20, 1e+21], "seebeck_coefficient_microvolt_per_K": {"300 K": [745, 547, 356, 196], "600 K": [855, 656, 459, 265], "900 K": [887, 689, 490, 292]}, "seebeck_coefficient_with_scattering_by_density_of_states_microvolt_per_K": {"300 K": [613, 416, 226, 83], "600 K": [757, 559, 363, 182], "900 K": [827, 629, 431, 239]}, "conductivity_over_relaxation_time_1e18_per_ohm_m_s": {"300 K": [0.0096, 0.096, 0.95, 9.1], "600 K": [0.0078, 0.078, 0.78, 7.6], "900 K": [0.0062, 0.062, 0.62, 6.0]}, "fermi_level_below_the_valence_band_top_eV": {"300 K": [-0.14, -0.08, -0.02, 0.05], "600 K": [-0.37, -0.25, -0.13, 0.0], "900 K": [-0.62, -0.44, -0.26, -0.08]}, "conductivity_mass_in_electron_masses": {"300 K": [2.9, 2.9, 3.0, 3.1], "600 K": [3.6, 3.6, 3.6, 3.7], "900 K": [4.6, 4.6, 4.6, 4.7]}, "seebeck_mass_in_electron_masses": {"300 K": [7.0, 7.0, 7.4, 9.3], "600 K": [8.2, 8.2, 8.2, 8.2], "900 K": [7.0, 7.0, 7.0, 6.9]}, "highest_power_factor_over_relaxation_time_1e10_W_per_m_K2_s": {"300 K": 35, "600 K": 53, "900 K": 51}, "doping_at_that_power_factor_per_cm3": {"300 K": 1e+21, "600 K": 1e+21, "900 K": 1e+21}, "seebeck_coefficient_at_that_power_factor_microvolt_per_K": {"300 K": 196, "600 K": 265, "900 K": 292}, "gap_of_these_bands_eV": 3.88}, "ground_state": {"method": "r²SCAN", "program": "dft", "energy_above_hull_meV_per_atom": 14, "magnetic_order": "none"}, "notes_on_the_results": {"notes": ["The bands have a gap of 3.88 eV, against a gap of 3.89 eV without spin–orbit coupling.", "Within 0.3 eV of their top, the valence bands have maxima at Γ (one valley, shared by 2 bands), at Γ (one valley, 0.04 eV lower), at X (3 valleys, 0.07 eV lower), at X (3 valleys, shared by 2 bands, 0.09 eV lower) and further off at other points. Valleys with a barrier of under 15 meV between them count as one.", "The highest power factor is sought among the dopings of 10¹⁷ to 10²¹ per cm³ that give the coefficient the carriers' own sign, and leave the Fermi level within 0.5 eV of the gap. At 300, 600 and 900 K it is still rising at one of those limits."], "on_the_method": {"known_error": "In our only tests with gaps over 1 eV in r²SCAN, on three oxides and TiCoSb, whose gaps reach 2.2 eV, it fell short of all 14 measured coefficients, typically by a third."}}, "run_times": {"this_property": ["r²SCAN+SOC single point with band energies, 3 runs (15 atoms, 4×4×4 k-mesh): from 9 s (bands at 10 k-points) to 52 s (bands at 59 k-points) on 16 vCPUs (Intel Xeon), summing to 85 s.", "BoltzTraP2, band interpolation and Boltzmann transport (15 atoms, 18 bands, 57 irreducible k-points): 9 s on 4 vCPUs (AMD EPYC).", "BoltzTraP2, band interpolation and search for valleys (15 atoms, 18 bands, 57 irreducible k-points): 3 s on 4 vCPUs (AMD EPYC).", "Together these used 23 vCPU-minutes."]}}